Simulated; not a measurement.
{"formula": "NaLiInF5", "space_group": "C2/c", "property": "electric field gradients and quadrupole couplings", "method": {"name": "r²SCAN", "program": "dft", "known_error": "In our tests on 74 crystals, 83 quadrupole couplings of various elements lay typically 10% from the measured ones, and within 25% four times in five, though small ones can be far off."}, "notes": ["The gradients are for atoms at rest. Vzz is the tensor's principal value of largest size. A coupling is the size of eQVzz/h, for the isotope's tabulated quadrupole moment Q (Stone, IAEA, INDC(NDS)-0833, 2021). A site's number counts its element's sites in the structure's order.", "Spin–orbit coupling is left out, which can move the gradients at and beside In. In our tests it moved some heavy elements' by next to nothing, and Bi's in Bi₂Se₃ by over half.", "The remaining notes are on the crystal's structure and ground state.", "The gap of a halide in r²SCAN is typically 25 to 35% too narrow, by our tests."], "structure": {"cell": {"a": 6.659, "b": 9.284, "c": 7.627, "beta": 112.78}, "sites": [["Na", "4e", 0, 0.3524, 0.25], ["Li", "4e", 0, 0.6866, 0.25], ["In", "4a", 0, 0, 0], ["F", "4e", 0, 0.099, 0.25], ["F", "8f", 0.13, 0.1901, 0.6369], ["F", "8f", 0.1804, 0.4399, 0.9279]], "relaxed_in": "r²SCAN", "starting_structure": "a calculated one from the Alexandria database"}, "values": {"sites": {"Na": {"Vzz_1e21_V_per_m2": 1.61, "asymmetry": 0.4, "isotope": "23Na", "quadrupole_coupling_size_MHz": 4.05, "highest_NQR_line_MHz": 2.08}, "Li": {"Vzz_1e21_V_per_m2": 0.052, "asymmetry": 0.64, "isotope": "7Li", "quadrupole_coupling_size_MHz": 0.05, "highest_NQR_line_MHz": 0.027}, "In": {"Vzz_1e21_V_per_m2": 7.49, "asymmetry": 0.73, "Vzz_axis": "towards a neighbouring F", "isotope": "115In", "quadrupole_coupling_size_MHz": 140, "highest_NQR_line_MHz": 22.3}, "F1": {"Vzz_1e21_V_per_m2": 8.24, "asymmetry": 0.76}, "F2": {"Vzz_1e21_V_per_m2": 7.35, "asymmetry": 0.15}, "F3": {"Vzz_1e21_V_per_m2": 7.6, "asymmetry": 0.05}}}, "ground_state": {"method": "r²SCAN", "program": "dft", "energy_above_hull_meV_per_atom": 24, "magnetic_order": "none"}, "notes_on_the_results": {"notes": ["By Löwdin's projections, In's p orbital along the axis of Vzz holds 0.32 electrons, and the two across it 0.33 each on average. These counts move charge from anions to cations, so they compare only between sites with like neighbours, and to about 0.03 electron. In our tests an imbalance of under 0.2 electron followed the gradient poorly."]}, "run_times": {"this_property": ["r²SCAN single point with electric field gradients (16 atoms, 180 k-points): 11 s on 16 vCPUs (Intel Xeon).", "r²SCAN single point (16 atoms, 180 k-points): 12 s on 16 vCPUs (Intel Xeon).", "Together these used 6.1 vCPU-minutes."]}}